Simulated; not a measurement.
{"material": "amorphous SiO₂/largely crystalline HfO₂ with an oxide layer of 50% Mg and 50% Sm", "family": "dipole layers between amorphous silica and largely crystalline hafnia", "design": {"dopant": "Mg", "codopant": "Sm", "share": 50}, "added_cations_1e14_per_cm2": {"Mg": 3.63, "Sm": 3.63}, "method": "Learned potentials made this structure. NEP89 quenched the two films, and PET-MAD relaxed them, and then, with every mass set to 25 u, melted the middle of the stack at 5000 K, held it at 3200 K for 4.5 ps, cooled it to 1400 K in 9 ps and then to 100 K, and relaxed it. r²SCAN in our DFT code at 500 eV (PAW, Γ point, dipole correction) then relaxed it for up to 12 steps, towards 0.12 eV/Å. Atoms tagged 0 stayed where the potentials put them, and those tagged 2 moved as one body. The undoped stacks' and crystalline oxides' values were calculated beforehand in our DFT code, with the same PAW files. A threshold shift is the vacuum step of a blank, which is the same stack with a layer of HfO₂, less this stack's. The learned potential is poor for open 4f shells, so it melted Y in place of Sm, and only the DFT relaxation tells the two apart. There Sm is trivalent, with its 4f electrons held in the core, so their levels are left out of the gap.", "check_against_measurements": "This method missed its check: for six elements, differences between mean shifts were 0.32 V off, where 0.25 was allowed and predicting no change gives 0.44. That supports a large change's direction, and not its size. The other quantities are unchecked. No measured shift was compared for Sm.", "limits": "There is no silicon channel, gate metal or fixed charge, and the layer was put at the interface by hand. The potentials have no explicit long-range electrostatics. PET-MAD's energies favour large dipoles more than r²SCAN's do, so it probably exaggerates differences between layers. The slab's free faces can set its gap. The melt's height is fixed by an assumed volume for each oxide, which the added thickness mostly repeats.", "note": "This is one small glass. Its step scatters from glass to glass by 0.6 to 1.2 V, depending on the layer, so only the mean of many is a prediction. A state's shares are as our DFT code divides it among the atoms, and another division would give other shares.", "caution": "Some of these results are doubtful; see the notes after them.", "zero_of_the_shifts": "The blank only adds HfO₂ to HfO₂, which should shift nothing, yet its vacuum step lies 0.26 ± 0.05 V from that of the stack with no layer, for an unknown cause. So the zero of these shifts is unsure by about that much, and those from the blank were mostly more negative than the measured ones.", "threshold_shift_of_all_cells_V": {"mean": -0.436, "standard_error": 0.072, "cells": 128, "mean_from_the_stack_with_no_layer": -0.172}, "r2SCAN": {"vacuum_step_hafnia_less_silica_eV": -0.975, "slab_gap_eV": 4.447, "highest_filled_state_shares": {"Si": 0.01, "O": 0.95, "Hf": 0.02, "Mg": 0.0, "Sm": 0.02}, "lowest_empty_state_shares": {"Si": 0.0, "O": 0.4, "Hf": 0.6, "Mg": 0.0, "Sm": 0.0}, "threshold_shift_V": -0.553, "largest_force_left_eV_per_angstrom": 0.084, "dopants": {"Mg": {"effective_coordination_number": 4.69, "oxygen_bond_angstrom": 2.033, "share_of_its_oxygens_on_Si": 0.67, "share_of_its_oxygens_on_Hf": 0.43}, "Sm": {"effective_coordination_number": 5.27, "oxygen_bond_angstrom": 2.304, "share_of_its_oxygens_on_Si": 0.6, "share_of_its_oxygens_on_Hf": 0.6}}, "Si_O_Si_bridges": 39, "oxygens_on_one_Si": 18, "O_O_bonds": 0}, "structure_from_the_learned_potentials": {"cell_angstrom": [10.5, 10.5, 29.0], "elements": "Si O O O O O O O O O Si O Si O O Si Si Si O O O O Si O O O O O Si O O Si O O O Si Si O O O O O O O O Si O Si O O Si Si Si O Si Si Si Si O O Si O O Si O O O Si O O Si O O O Hf Hf Hf O O Hf Hf O O O O Hf O O O Hf O O Hf O O O Hf O O Hf Hf Hf O Hf O O O O Hf O Hf O O O Hf Hf O O O O Hf O Hf O Hf O O O O Hf O O O O O O O Hf O O O O Hf Hf Mg Mg O O Sm O Sm O O O Sm O Mg O Sm Mg O O", "tags": "101111111000101100001001001001001111110001001000101111111000110011000111211211111111222211121212121221211221222221112122212122121222112111211222111111111111111111", "positions_angstrom": [[1.138, 7.391, 16.254], [1.604, 3.578, 8.775], [9.014, 1.798, 9.569], [0.194, 9.313, 10.424], [1.511, 6.017, 19.982], [8.181, 9.918, 10.207], [8.485, 8.429, 12.033], [5.856, 4.71, 10.479], [5.06, 8.821, 10.961], [5.848, 6.997, 9.138], [1.526, 3.075, 7.242], [8.261, 9.441, 5.511], [9.521, 2.988, 10.559], [1.726, 1.472, 7.176], [10.283, 6.54, 11.803], [0.198, 5.827, 10.406], [8.939, 3.014, 6.157], [4.393, 4.19, 7.184], [9.164, 0.213, 7.634], [5.529, 4.785, 6.125], [3.854, 0.584, 10.7], [5.599, 0.946, 6.339], [9.341, 0.075, 6.016], [4.667, 1.724, 12.964], [7.541, 5.536, 7.695], [2.897, 3.779, 6.578], [3.053, 2.894, 11.177], [0.413, 10.182, 5.754], [8.28, 0.438, 8.954], [3.278, 8.481, 13.022], [4.138, 5.215, 8.417], [7.196, 8.347, 6.143], [9.65, 4.576, 10.0], [9.797, 0.101, 12.513], [8.995, 6.128, 19.598], [9.415, 4.897, 16.091], [1.233, 8.58, 9.39], [7.014, 1.214, 14.172], [1.435, 9.415, 7.994], [3.192, 10.084, 6.106], [8.231, 4.339, 5.453], [9.511, 7.549, 14.116], [5.116, 2.912, 7.88], [6.744, 0.899, 8.669], [8.243, 6.991, 9.945], [7.1, 5.345, 6.135], [7.702, 2.66, 7.18], [7.386, 6.855, 8.639], [2.737, 8.77, 9.992], [7.171, 6.848, 5.455], [1.772, 3.494, 10.41], [4.915, 5.745, 9.763], [3.385, 1.492, 11.989], [7.842, 5.911, 12.738], [4.055, 9.727, 9.901], [9.022, 6.99, 12.689], [9.391, 9.616, 11.328], [1.708, 10.411, 6.738], [7.702, 8.119, 7.672], [9.097, 1.572, 5.365], [5.731, 2.239, 14.072], [5.12, 6.912, 13.087], [4.488, 10.1, 8.335], [6.295, 1.896, 7.478], [0.698, 7.028, 9.348], [0.539, 2.585, 10.965], [5.653, 8.899, 6.161], [4.717, 10.113, 6.726], [10.487, 3.394, 6.668], [1.563, 5.041, 10.816], [4.189, 7.648, 11.962], [3.911, 6.515, 10.824], [4.731, 6.024, 23.635], [4.026, 4.68, 18.449], [5.415, 6.046, 18.013], [6.17, 9.527, 22.108], [4.407, 7.933, 14.915], [4.833, 9.448, 16.191], [9.227, 7.983, 17.637], [7.642, 0.953, 19.411], [2.382, 7.888, 19.528], [5.234, 2.205, 15.638], [6.363, 2.585, 19.894], [6.588, 7.891, 14.864], [2.29, 6.026, 23.584], [0.92, 2.526, 22.103], [9.982, 9.526, 23.635], [5.055, 0.777, 21.817], [6.605, 4.396, 17.835], [7.797, 4.459, 19.496], [8.919, 2.703, 19.779], [10.304, 7.776, 21.82], [5.225, 9.302, 18.24], [5.056, 7.775, 21.821], [2.491, 7.46, 15.409], [10.306, 4.277, 21.819], [2.133, 0.72, 19.504], [2.29, 2.527, 23.576], [6.653, 7.792, 17.871], [8.836, 4.275, 23.212], [6.173, 2.526, 22.113], [10.282, 2.634, 18.333], [9.982, 6.026, 23.634], [8.059, 7.955, 19.371], [8.761, 1.414, 17.635], [5.056, 4.275, 21.82], [2.331, 0.774, 21.621], [1.06, 2.499, 20.025], [0.921, 6.027, 22.109], [2.29, 9.53, 23.581], [3.583, 4.274, 23.209], [7.541, 2.529, 23.591], [7.584, 4.272, 21.628], [8.911, 9.846, 19.208], [2.479, 4.08, 19.504], [8.339, 7.894, 15.739], [7.583, 0.781, 21.628], [0.375, 8.787, 15.888], [7.582, 7.776, 21.627], [4.731, 9.525, 23.632], [3.584, 0.774, 23.206], [3.422, 2.228, 19.092], [6.17, 6.025, 22.11], [10.373, 0.693, 15.225], [3.585, 7.774, 23.21], [7.54, 9.529, 23.581], [6.436, 9.514, 19.937], [2.333, 4.278, 21.622], [4.211, 7.488, 18.815], [8.835, 7.775, 23.211], [9.984, 2.525, 23.632], [10.304, 0.775, 21.817], [3.443, 9.822, 18.958], [1.182, 4.131, 18.061], [4.731, 2.523, 23.635], [9.258, 4.364, 17.655], [1.159, 9.441, 20.029], [9.77, 10.148, 17.153], [7.541, 6.027, 23.583], [9.536, 3.711, 15.059], [6.392, 5.981, 19.935], [2.333, 7.776, 21.626], [0.92, 9.526, 22.107], [8.836, 0.776, 23.211], [0.12, 5.916, 18.434], [6.963, 8.226, 10.774], [1.428, 7.412, 17.849], [8.098, 9.85, 16.078], [9.084, 1.889, 13.903], [8.586, 2.994, 11.875], [5.174, 2.712, 17.884], [6.152, 0.649, 17.92], [8.089, 5.812, 15.851], [2.218, 0.849, 12.87], [6.401, 5.63, 14.447], [6.274, 3.677, 13.546], [6.4, 0.335, 15.88], [0.829, 0.866, 17.968], [1.003, 9.945, 13.916], [7.12, 4.289, 11.796], [0.17, 6.022, 16.188], [4.903, 6.258, 16.017]]}, "structure_after_r2SCAN": {"cell_angstrom": [10.5, 10.5, 29.0], "elements": "Si O O O O O O O O O Si O Si O O Si Si Si O O O O Si O O O O O Si O O Si O O O Si Si O O O O O O O O Si O Si O O Si Si Si O Si Si Si Si O O Si O O Si O O O Si O O Si O O O Hf Hf Hf O O Hf Hf O O O O Hf O O O Hf O O Hf O O O Hf O O Hf Hf Hf O Hf O O O O Hf O Hf O O O Hf Hf O O O O Hf O Hf O Hf O O O O Hf O O O O O O O Hf O O O O Hf Hf Mg Mg O O Sm O Sm O O O Sm O Mg O Sm Mg O O", "tags": "101111111000101100001001001001001111110001001000101111111000110011000111211211111111222211121212121221211221222221112122212122121222112111211222111111111111111111", "positions_angstrom": [[1.369, 7.562, 16.091], [1.604, 3.578, 8.775], [9.053, 1.798, 9.536], [0.238, 9.269, 10.404], [1.719, 6.297, 19.809], [8.214, 9.908, 10.182], [8.55, 8.46, 12.005], [5.895, 4.718, 10.422], [5.113, 8.862, 10.868], [5.848, 6.997, 9.138], [1.526, 3.075, 7.242], [8.261, 9.441, 5.511], [9.597, 3.008, 10.479], [1.726, 1.472, 7.176], [10.384, 6.596, 11.721], [0.272, 5.836, 10.343], [8.939, 3.014, 6.157], [4.393, 4.19, 7.184], [9.164, 0.213, 7.634], [5.529, 4.785, 6.125], [3.836, 0.613, 10.622], [5.599, 0.946, 6.339], [9.341, 0.075, 6.016], [4.838, 1.722, 12.79], [7.541, 5.536, 7.695], [2.897, 3.779, 6.578], [3.159, 2.97, 11.102], [0.413, 10.182, 5.754], [8.28, 0.438, 8.954], [3.355, 8.61, 12.868], [4.138, 5.215, 8.417], [7.196, 8.347, 6.143], [9.736, 4.593, 9.91], [9.9, 0.135, 12.419], [9.218, 6.364, 19.482], [9.667, 5.106, 15.961], [1.271, 8.56, 9.362], [7.186, 1.319, 13.986], [1.435, 9.415, 7.994], [3.192, 10.084, 6.106], [8.231, 4.339, 5.453], [9.724, 7.68, 14.017], [5.116, 2.912, 7.88], [6.744, 0.899, 8.669], [8.247, 6.962, 9.943], [7.1, 5.345, 6.135], [7.702, 2.66, 7.18], [7.386, 6.855, 8.639], [2.767, 8.76, 9.977], [7.171, 6.848, 5.455], [1.832, 3.515, 10.393], [4.928, 5.748, 9.747], [3.493, 1.57, 11.902], [7.989, 5.97, 12.706], [4.067, 9.742, 9.872], [9.158, 7.054, 12.649], [9.436, 9.637, 11.28], [1.708, 10.411, 6.738], [7.702, 8.119, 7.672], [9.097, 1.572, 5.365], [5.899, 2.324, 13.85], [5.291, 7.098, 12.958], [4.488, 10.1, 8.335], [6.295, 1.896, 7.478], [0.76, 7.009, 9.263], [0.603, 2.595, 10.938], [5.653, 8.899, 6.161], [4.717, 10.113, 6.726], [10.487, 3.394, 6.668], [1.621, 5.056, 10.803], [4.252, 7.72, 11.863], [3.934, 6.526, 10.81], [4.998, 6.301, 23.442], [4.219, 4.986, 18.309], [5.61, 6.33, 17.904], [6.437, 9.804, 21.916], [4.632, 8.152, 14.765], [5.061, 9.668, 16.019], [9.462, 8.129, 17.522], [7.905, 1.202, 19.208], [2.622, 8.17, 19.342], [5.417, 2.388, 15.413], [6.625, 2.863, 19.69], [6.78, 8.034, 14.734], [2.557, 6.303, 23.391], [1.187, 2.803, 21.91], [10.249, 9.802, 23.442], [5.322, 1.054, 21.624], [6.813, 4.71, 17.613], [8.027, 4.697, 19.298], [9.16, 2.946, 19.589], [10.571, 8.053, 21.628], [5.46, 9.566, 18.069], [5.324, 8.052, 21.629], [2.656, 7.714, 15.166], [10.573, 4.554, 21.626], [2.363, 0.992, 19.308], [2.557, 2.803, 23.384], [6.891, 8.049, 17.656], [9.103, 4.551, 23.019], [6.44, 2.802, 21.92], [10.516, 2.888, 18.135], [10.249, 6.302, 23.442], [8.274, 8.185, 19.209], [8.999, 1.666, 17.431], [5.323, 4.551, 21.628], [2.598, 1.05, 21.428], [1.272, 2.768, 19.833], [1.188, 6.303, 21.916], [2.557, 9.806, 23.389], [3.851, 4.55, 23.016], [7.808, 2.805, 23.398], [7.851, 4.548, 21.435], [9.136, 10.083, 19.025], [2.67, 4.363, 19.318], [8.516, 8.083, 15.644], [7.85, 1.058, 21.435], [0.544, 8.926, 15.794], [7.85, 8.052, 21.434], [4.998, 9.802, 23.44], [3.851, 1.051, 23.014], [3.627, 2.519, 18.951], [6.437, 6.301, 21.918], [10.653, 0.789, 15.124], [3.852, 8.051, 23.018], [7.807, 9.806, 23.389], [6.664, 9.772, 19.754], [2.601, 4.554, 21.43], [4.487, 7.793, 18.758], [9.102, 8.052, 23.018], [10.251, 2.801, 23.439], [10.571, 1.052, 21.624], [3.646, 10.103, 18.686], [1.396, 4.394, 17.863], [4.998, 2.8, 23.442], [9.46, 4.63, 17.536], [1.403, 9.712, 19.837], [10.034, 10.386, 16.952], [7.808, 6.304, 23.391], [9.822, 3.869, 15.0], [6.644, 6.266, 19.75], [2.6, 8.052, 21.434], [1.188, 9.803, 21.914], [9.103, 1.052, 23.019], [0.313, 6.213, 18.29], [6.995, 8.188, 10.83], [1.739, 7.6, 17.661], [8.329, 10.047, 15.924], [9.331, 2.01, 13.805], [8.671, 3.082, 11.78], [5.366, 2.961, 17.659], [6.414, 0.878, 17.728], [8.34, 5.995, 15.692], [2.327, 1.016, 12.823], [6.516, 5.661, 14.438], [6.377, 3.765, 13.31], [6.627, 0.511, 15.71], [1.064, 1.126, 17.782], [1.231, 9.869, 13.731], [7.265, 4.416, 11.654], [0.434, 6.194, 16.025], [5.001, 6.538, 15.932]]}, "notes_on_the_results": {"known_limit": "Where our DFT code holds a lanthanide's 4f shell in the core, it uses pslibrary's PAW files with an added f projector. That projector was set by agreement with VASP, so a repeat in VASP isn't wholly independent. "}, "run_times": ["melt and quench of 2 cells with the learned potential PET-MAD, 64 runs (162 atoms): 2,073 to 5,385 s each on 4 vCPUs (AMD EPYC, Intel Xeon).", "r²SCAN relaxation in our DFT code, 128 runs (162 atoms): 126 to 837 s each on 16 vCPUs (AMD EPYC, Intel Xeon).", "HSE06 single point in our DFT code, 4 runs (162 atoms): 454 to 574 s each on 16 vCPUs (AMD EPYC)."]}